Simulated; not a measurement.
{"formula": "In2Ta3Se6", "space_group": "P-6m2", "property": "orbital make-up of the electronic states", "method": {"name": "r²SCAN+rVV10, with Löwdin's projections of the states", "program": "our DFT code", "known_error": "In our tests on 61 crystals, our DFT code and VASP agreed within 0.05 eV on a centre and 1 point on a share nine times in ten, but another choice of orbitals often changes a share by 10 to 60% of itself, and typically moves a centre by 0.1 eV, or by 0.3 for an early metal's d and 0.7 for a metal's p."}, "notes": ["Our DFT code projects the states on free atoms' orbitals, made orthogonal by Löwdin's method, and our own script averages over energy, so counts and shares are approximate.", "A shell's centre is the mean energy of the middle 80% of its filled states, over all its element's atoms, and its marks are the means around their 10% and 90% points. Its count includes its share of the bonds, so a formally empty shell has one too.", "Energies are from the Fermi level, and states are counted down to −17 eV. A shell may have gaps between its marks, so its centre is a mean and needn't be a level. Weight in a distant band can pull a mark far out, and the centre too.", "Densities of states are of both spins, and are converged to about 5%, except beside narrow peaks and in dips. Those at the Fermi level are averaged over about 0.1 eV, so beside a steep edge they take in its tail.", "The rest of the states lies in shells that aren't named, such as most elements' outer s, or in no orbital, as between the atoms. Most metals' empty p shells aren't projected on, so their neighbours' counts and shares take in part of that weight.", "These states are calculated without spin–orbit coupling, which would split In 5p, Se 4p and Ta 5d."], "caution": "The crystal's structure or ground state is in some doubt; see the notes after the results.", "structure": {"cell": {"a": 3.461, "c": 23.899}, "sites": [["In", "2g", 0, 0, 0.1802], ["Ta", "1a", 0, 0, 0], ["Ta", "2g", 0, 0, 0.3553], ["Se", "2h", "1/3", "2/3", 0.0695], ["Se", "2h", "1/3", "2/3", 0.2853], ["Se", "2h", "1/3", "2/3", 0.4239]], "relaxed_in": "r²SCAN+rVV10", "starting_structure": "a calculated one from the Materials Project"}, "values": {"filled_shells": {"In 5s": {"electrons_per_atom": 1.6, "centre_eV": -4.18, "lower_mark_eV": -7.5, "upper_mark_eV": -1.7}, "In 5p": {"electrons_per_atom": 1.3, "centre_eV": null, "lower_mark_eV": null, "upper_mark_eV": -0.7}, "Ta 5d": {"electrons_per_atom": 4.0, "centre_eV": -2.84, "lower_mark_eV": null, "upper_mark_eV": -0.3}, "Se 4p": {"electrons_per_atom": 4.4, "centre_eV": -3.6, "lower_mark_eV": -6.0, "upper_mark_eV": -1.7}}, "states_at_the_fermi_level_per_eV_per_atom": 0.29, "mean_states_per_eV_per_atom_in_ranges_from_the_fermi_level": {"−1.5 to 0 eV": 0.36, "−0.3 to 0 eV": 0.53, "0 to 0.3 eV": 0.28, "0 to 1.5 eV": 0.21}, "shares_at_the_fermi_level_percent": {"Ta 5d": 70, "Se 4p": 17, "In 5p": 6, "In 5s": 1, "the rest": 5}, "states_at_the_fermi_level_per_eV_per_atom_of_its_element": {"In 5s": 0.024, "In 5p": 0.093, "Ta 5d": 0.75, "Se 4p": 0.093}}, "ground_state": {"method": "r²SCAN+rVV10", "program": "our DFT code", "energy_above_hull_meV_per_atom": 17, "magnetic_order": "none"}, "notes_on_the_results": {"notes": ["Part of In 5p lies far down, among the s bands, which pull its lower mark down to −12.8 eV, and can pull its centre too, which comes out at −4.96 eV, so neither is given as a value.", "Part of Ta 5d lies far down, among the s bands, which pull its lower mark down to −8.6 eV, so that isn't given as a value.", "Within 1.5 eV of the Fermi level the density of states, per eV and atom and averaged over about 0.1 eV, is highest (0.73) at −0.30 eV. It stays above half of that from −0.68 to −0.08 eV. Within 1.5 eV of the Fermi level it is lowest (0.088) at +1.15 eV.", "The remaining notes are on the crystal's structure and ground state.", "The crystal's relaxation moved far from the starting structure.", "Another structure of this formula, one built by analogy with a form of In₂Ta₃S₆, in space group R32, lies 14 meV per atom below the crystal."]}, "run_times": {"this_property": ["Our DFT code, r²SCAN+rVV10 single point with density of states (11 atoms, 432 k-points, 1,452-point k-mesh for the density of states): 28 s on 16 vCPUs (Intel Xeon)."]}}